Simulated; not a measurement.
{"formula": "Rb2TiBr2Cl4", "space_group": "I4/mmm", "property": "electric field gradients and quadrupole couplings", "method": {"name": "r²SCAN+rVV10", "program": "dft", "known_error": "In our tests on 74 crystals, 83 quadrupole couplings of various elements lay typically 10% from the measured ones, and within 25% four times in five, though small ones can be far off."}, "notes": ["The gradients are for atoms at rest. Vzz is the tensor's principal value of largest size. A coupling is the size of eQVzz/h, for the isotope's tabulated quadrupole moment Q (Stone, IAEA, INDC(NDS)-0833, 2021).", "The remaining notes are on the crystal's structure and ground state.", "The gap of a halide in r²SCAN+rVV10 is typically 25 to 35% too narrow, by our tests."], "structure": {"cell": {"a": 7.101, "c": 10.058}, "sites": [["Rb", "4d", 0, 0.5, 0.25], ["Ti", "2a", 0, 0, 0], ["Br", "4e", 0, 0, 0.2507], ["Cl", "8h", 0.2332, 0.2332, 0]], "relaxed_in": "r²SCAN+rVV10", "starting_structure": "a calculated one, made by putting other elements into a structure from the Materials Project or the Crystallography Open Database and relaxing it with the learned potential PET-OMat"}, "values": {"sites": {"Rb": {"Vzz_1e21_V_per_m2": 0.69, "asymmetry": 0.0, "isotope": "87Rb", "quadrupole_coupling_size_MHz": 2.22, "highest_NQR_line_MHz": 1.11}, "Ti": {"Vzz_1e21_V_per_m2": 2.04, "asymmetry": 0.0, "isotope": "49Ti", "quadrupole_coupling_size_MHz": 12.2, "highest_NQR_line_MHz": 2.61}, "Br": {"Vzz_1e21_V_per_m2": 18.1, "asymmetry": 0.0, "isotope": "79Br", "quadrupole_coupling_size_MHz": 135, "highest_NQR_line_MHz": 67.5}, "Cl": {"Vzz_1e21_V_per_m2": 7.28, "asymmetry": 0.07, "Vzz_axis": "at right angles to c (towards a neighbouring Ti)", "isotope": "35Cl", "quadrupole_coupling_size_MHz": 14.4, "highest_NQR_line_MHz": 7.2}}}, "ground_state": {"method": "r²SCAN+rVV10", "program": "dft", "energy_above_hull_meV_per_atom": 3, "magnetic_order": "none"}, "notes_on_the_results": {"notes": ["Among the atoms of Cl, Vzz lies along 2 different directions.", "By Löwdin's projections, Cl's p orbital along the axis of Vzz holds 1.73 electrons, and the two across it 1.88 each on average. These counts move charge from anions to cations, so they compare only between sites with like neighbours, and to about 0.03 electron. In our tests an imbalance of under 0.2 electron followed the gradient poorly.", "The remaining notes are on the crystal's structure and ground state.", "The crystal's relaxation began in space group Fmmm with 9 atoms in the primitive cell, and ended within 0.03 Å of the higher symmetry of space group I4/mmm."]}, "run_times": {"this_property": ["r²SCAN+rVV10 single point with electric field gradients (9 atoms, 144 k-points): 22 s on 4 vCPUs (Intel Xeon).", "r²SCAN+rVV10 single point (9 atoms, 144 k-points): 20 s on 4 vCPUs (Intel Xeon).", "Together these used 2.8 vCPU-minutes."]}}